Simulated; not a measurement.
{"formula": "CsPuGeSe3", "space_group": "P2_1/m", "property": "Bader charges", "method": {"name": "r²SCAN+rVV10, with Bader's analysis of the density", "program": "our DFT code", "known_error": "In our tests on over 100 crystals, our DFT code's and VASP's mean charges of an element differed by 0.01 e in the median, and by about 0.3 e at most, in perchlorates, where our DFT code's match a calculation with all the electrons."}, "notes": ["Sites are numbered by element in the order of the structure's list, and are given only where an element's atoms differ by 0.05 e or more.", "A Bader charge is not an oxidation state: in a salt it's usually smaller, and in an alloy it also counts how the atoms share the space.", "Our own script averages the atoms' charges, and gives any maximum of the density on a bond between two like atoms of a non-metal or metalloid to those atoms.", "The values leave out spin–orbit coupling.", "The remaining notes are on the crystal's structure and ground state.", "A partly filled 5f shell has several states in r²SCAN, and a calculation can end in one that is up to 0.1 eV per atom above the lowest, with another gap and another ranking of the magnetic orders.", "r²SCAN puts the filled 5f levels of plutonium too high and the empty ones too low, so the real gap may be much wider than r²SCAN's.", "The ground state's two gaps alone don't show whether spin–orbit coupling has inverted the bands.", "With spin–orbit coupling a gap in r²SCAN+rVV10 is usually too narrow, unless the bands are inverted, so it needn't be nearer the real one than the gap without.", "r²SCAN+rVV10 can choose the wrong magnetic order, or give one to a crystal that really has none."], "caution": "The crystal's structure or ground state is in some doubt; see the notes after the results.", "values": {"mean_charges_e": {"Cs": 0.8, "Pu": 1.72, "Ge": 0.58, "Se": -1.03}, "charges_of_unlike_sites_e": {"Se1": -0.99, "Se2": -1.21, "Se3": -0.9}, "mean_basin_volumes_Å3": {"Cs": 37.8, "Pu": 21.5, "Ge": 20.0, "Se": 37.4}}, "structure": {"cell": {"a": 9.092, "b": 4.085, "c": 11.572, "beta": 110.61}, "sites": [["Cs", "2e", 0.2402, 0.25, 0.2842], ["Pu", "2e", 0.64, 0.25, 0.1583], ["Ge", "2e", 0.1245, 0.25, 0.5578], ["Se", "2e", 0.1117, 0.25, 0.7648], ["Se", "2e", 0.5992, 0.25, 0.8988], ["Se", "2e", 0.682, 0.25, 0.4236]], "relaxed_in": "r²SCAN+rVV10", "starting_structure": "a calculated one from the Alexandria database"}, "ground_state": {"method": "r²SCAN+rVV10", "program": "our DFT code", "energy_above_hull_meV_per_atom": 48, "magnetic_order": "ferromagnetic", "kind_of_order_is_decided_in_this_method": false}, "notes_on_the_results": {"notes": ["The basins leave out 5% of the cell, where the density is under 0.001 electrons per bohr³.", "The remaining notes are on the crystal's structure and ground state.", "The ground state's moments on plutonium are the spins alone, without the orbital moments that spin–orbit coupling brings. The real moments on plutonium, and their order, may be quite different, or they may vanish.", "The magnetic order is undecided, since the lowest states are too close to rank with confidence.", "The gap depends on the order: in r²SCAN+rVV10 and on the same k-points, another state, with opposed spins and no net moment, has a gap that is 0.07 eV wider."]}, "run_times": {"this_property": ["Our DFT code, r²SCAN+rVV10 single point with Bader charges (24 atoms, 60 k-points, spin-polarised): 11 min on 16 vCPUs (Intel Xeon)."]}}